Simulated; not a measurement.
{"formula": "BaRh2", "space_group": "Fd-3m", "property": "surface energy and work function", "of": {"face": "(1 0 0)", "termination": "half a plane of Rh, with Ba at 0.98 Å beneath it as cut"}, "method": {"name": "r²SCAN on a slab", "program": "dft", "known_error": "In our r²SCAN tests on four faces of Fe and Ni, work functions were 0.25 to 1.0 eV too low, and Fe's mean surface energy matched measurement; other magnets' are untested."}, "notes": ["Those differ slightly, which adds to the error of any difference between the runs, and can by itself fail a check.", "The slab was started in the crystal's magnetic order, and no other was tried at the face.", "The surface stress is rough: in our test on one face of a metal, it went from 0.8 to 1.9 N/m with the mesh and the thickness.", "The cut leaves half of one plane on each side, and a face that ends in a whole plane can have very different values.", "The cut breaks 32.4 Ba–Rh (3.26 Å), 13.0 Rh–Rh (2.78 Å) and 6.5 Ba–Ba (3.40 Å) bonds per nm², for the two new faces together.", "The slab is bare and stoichiometric. A learned potential (PET-OMat) chose its cut and starting positions, from which r²SCAN relaxed it. A reconstruction may have been missed, and no other thickness was tried.", "The remaining notes are on the crystal's structure and ground state.", "A real form can lie above another if it is made at high pressure or temperature. DFT can also misrank two forms, as r²SCAN puts rutile above anatase, and hcp Co above bcc."], "caution": "The crystal's structure or ground state is in some doubt; see the notes after the results.", "values": {"surface_energy_J_per_m2": 0.99, "work_function_eV": 2.73, "tensile_surface_stress_averaged_over_directions_N_per_m": 1.1, "outer_atoms_move_out_from_slab_middle_A": {"Rh": -0.5}}, "structure": {"origin_choice": 2, "cell": {"a": 7.859}, "sites": [["Ba", "8a", 0.125, 0.125, 0.125], ["Rh", "16d", 0.5, 0.5, 0.5]], "relaxed_in": "r²SCAN", "starting_structure": "a calculated one from the Materials Project", "slab": {"atoms": 36, "thickness_A": 11.8, "surface_cell": {"a": 5.56, "b": 11.11, "gamma": 90.0}}}, "ground_state": {"method": "r²SCAN", "program": "dft", "energy_above_hull_meV_per_atom": 42, "magnetic_order": "ferromagnetic"}, "notes_on_the_results": {"notes": ["Another cut of this face gives 1.06 J/m², as the mean of its two sides.", "Another cut of this face gives 0.98 J/m².", "The remaining notes are on the crystal's structure and ground state.", "The crystal lies 42 meV per atom above another structure of this formula, one from our own calculations in space group P4_332.", "DFT often gives a metal weak moments that the real one lacks, so this one's may not be real."]}, "run_times": {"this_property": ["The learned potential PET-OMat, first guess at the structure, which DFT may not use (6 atoms): 15 s on 4 vCPUs (AMD EPYC).", "The learned potential PET-OMat, screening and relaxations of candidate slabs, 3 runs (at most 96 atoms): from 36 s (1 face) to 5.2 min (7 faces) on 16 vCPUs (AMD EPYC), summing to 6.8 min.", "r²SCAN relaxation in a fixed cell, 9 runs (spin-polarised, cell with vacuum): from 46 s (18 atoms, 49 k-points, 4 steps) to 3.2 min (36 atoms, 28 k-points, 6 steps) on 16 vCPUs (AMD EPYC), summing to 21 min.", "r²SCAN single point, 9 runs: from 26 s (12 atoms, 833 k-points) to 4.0 min (12 atoms, 900 k-points, spin-polarised) on 16 vCPUs (AMD EPYC), summing to 15 min.", "r²SCAN single point, 4 runs (6 atoms): from 54 s (1,700 k-points) to 3.4 min (1,680 k-points, spin-polarised) on 4 vCPUs (AMD EPYC), summing to 8.2 min.", "r²SCAN single point (36 atoms, 50 k-points, spin-polarised, cell with vacuum): 12 min on 16 vCPUs (AMD EPYC).", "Together these used 15 vCPU-hours.", "These runs were for 6 cuts of its faces together."]}}